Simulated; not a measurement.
{"formula": "NaBiB2O5", "space_group": "C2", "property": "relaxed structure and formation energy", "method": {"name": "r²SCAN", "program": "dft", "known_error": "On oxides and halides in our tests, it missed measured formation enthalpies by 0.07 eV per atom and volumes by 1% on average. Its competing phases and elements may have used any of our builds. Put on one zero, their energies agreed within 0.13 meV per atom in nine of ten, but about one magnetic run in fifty ended in another state."}, "notes": ["A learned potential took the relaxation's first steps, and DFT finished it. No distortion of lower symmetry was looked for, except any that an order of spins or orbitals brings, so the crystal may be unstable against one.", "The values with spin–orbit coupling rest on a further run, with no atom moved. All the others leave it out. In our tests on four compounds of Pb, formation energies lay 0.12 eV per atom below measured enthalpies on average without the coupling, and 0.03 below with it.", "The hull is built from a list of measured and predicted phases of these elements, in the same method. Most of those were relaxed by a learned potential and then loosely by DFT, which in a few left the potential's cell as it was.", "Without spin–orbit coupling, which lowers free atoms of Tl, Pb, Bi and Po, the cohesive energy is too high.", "A label such as O1 counts that element's sites, in the structure's order.", "The formation energy is relative to bcc Na, rhombohedral Bi, α-rhombohedral B and O₂ molecules.", "Our list of phases has no other structure of this formula, so none was compared.", "With spin–orbit coupling a gap in r²SCAN is usually too narrow, so it needn't be nearer the real one than the gap without."], "structure": {"cell": {"a": 6.33, "b": 9.939, "c": 3.844, "beta": 91.4}, "sites": [["Na", "2a", 0, 0, 0], ["Bi", "2b", 0, 0.329, 0.5], ["B", "4c", 0.1829, 0.7126, 0.9045], ["O", "2a", 0, 0.6474, 0], ["O", "4c", 0.1847, 0.155, 0.3298], ["O", "4c", 0.2436, 0.8346, 0.0414]], "relaxed_in": "r²SCAN", "before_relaxation": {"source": "a calculated one from the Alexandria database", "space_group": "C2", "cell": {"a": 6.425, "b": 10.259, "c": 3.866, "beta": 91.29}, "sites": [["Na", "2a", 0, 0, 0], ["Bi", "2b", 0, 0.3256, 0.5], ["B", "4c", 0.1834, 0.7159, 0.9062], ["O", "2a", 0, 0.6547, 0], ["O", "4c", 0.1847, 0.1557, 0.3219], ["O", "4c", 0.2451, 0.8361, 0.0369]]}}, "values": {"formation_energy_eV_per_atom": -2.121, "energy_above_hull_meV_per_atom": 70, "cohesive_energy_eV_per_atom": 5.45, "band_gap_eV": 4.56, "gap_is_direct": false, "least_direct_gap_eV": 4.61, "density_g_per_cm3": 4.58, "volume_Å3_per_atom": 13.43, "magnetic_order": "none", "formation_energy_with_spin_orbit_eV_per_atom": -2.069, "band_gap_with_spin_orbit_eV": 4.07, "least_direct_gap_with_spin_orbit_eV": 4.1, "dimensions_of_bonding": 3, "is_polar": true, "nearest_neighbours_Å": {"B–O": 1.37, "Bi–O": 2.2, "Na–O": 2.26}, "neighbours": {"Na": "4 O (2 at 2.26 and 2 at 2.30 Å) [NaO₄, with angles of 86, 96 and 150°]", "Bi": "6 O (2 at 2.20, 2 at 2.37 and 2 at 2.67 Å)", "B": "3 O (2 at 1.37 and 1 at 1.38 Å)", "O1": "2 B at 1.38 Å (124° apart)", "O2": "1 B at 1.37 Å, 1 Bi at 2.20 Å and 1 Na at 2.30 Å", "O3": "1 B at 1.37 Å, 1 Na at 2.26 Å and 2 Bi at 2.37 and 2.67 Å"}, "shortest_distances_of_other_pairs_Å": {"Bi–B": 2.82, "Na–Bi": 3.79, "Na–Na": 3.84, "Bi–Bi": 3.84}, "lowest_mixture_of_other_formulas": [{"formula": "Bi4O3(BO3)2", "space_group": "P2_1/c", "share_of_atoms": 0.417, "formation_energy_eV_per_atom": -1.764, "structure_is_from": "the Materials Project"}, {"formula": "Na2B4O7", "space_group": "P-1", "share_of_atoms": 0.361, "formation_energy_eV_per_atom": -2.533, "structure_is_from": "the Materials Project"}, {"formula": "NaBO2", "space_group": "R-3c", "share_of_atoms": 0.222, "formation_energy_eV_per_atom": -2.435, "structure_is_from": "the Materials Project"}], "energy_above_that_mixture_meV_per_atom": 70}, "notes_on_the_results": {"notes": ["Through its 4 O, Na shares corners with 6 Bi and 4 B. Through its 6 O, Bi shares edges with 2 Bi and 2 B, and corners with 6 Na and 2 B. Through its 3 O, B shares an edge with 1 Bi, and corners with 2 Na, 1 Bi and 1 B (B–O–B 124°).", "No moments survive from a start with parallel spins.", "The band gap is indirect, from the zone-boundary point k = (0, 1, 0.5) to the zone-boundary point k = (0.5, 0.5, 0). The least direct gap lies at the zone-boundary point k = (0.5, 0.5, 0). Here k is in the reciprocal axes of the conventional cell.", "Without spin–orbit coupling, a wide gap in r²SCAN of an oxide of Bi is typically within about 10% of the measured edge of absorption."]}, "run_times": {"relaxation_and_ground_state": ["The learned potential PET-MAD, first guess at the structure, which DFT may not use (9 atoms): 14 s on 4 vCPUs (AMD EPYC).", "r²SCAN single point, 3 runs (9 atoms): from 11 s (48 k-points) to 25 s (336 k-points) on 4 vCPUs (Intel Xeon), summing to 54 s.", "r²SCAN relaxation (9 atoms, 72 k-points, 7 steps): 14 s on 4 vCPUs (Intel Xeon).", "r²SCAN single point with band energies, 2 runs (9 atoms, 80 k-points): 25 s (bands at 43 k-points) and 48 s (bands at 147 k-points) on 4 vCPUs (Intel Xeon).", "r²SCAN+SOC single point with band energies (9 atoms, 48 k-points, bands at 12 k-points): 26 s on 4 vCPUs (Intel Xeon).", "r²SCAN+SOC single point with band energies (9 atoms, 48 k-points, with a search for the band edges over many further k-points): 3 s on 16 vCPUs (AMD EPYC).", "Together these used 13 vCPU-minutes."]}}